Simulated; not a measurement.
{"formula": "In2HfF6", "space_group": "P-3m1", "property": "refractive index and optical absorption", "method": {"name": "r²SCAN+rVV10 by independent particles, moved to HSE06's gap, without excitons, local fields, phonons or spin–orbit coupling", "program": "dft", "known_error": "In our tests on 54 crystals with direct gaps over 1.2 eV, it missed the refractive index measured below the gap by 3% on average, while Abbe numbers were about a quarter too high, and absorption near the edge was often only half the measured."}, "notes": ["Local fields would lower the index and the absorption most for light polarised perpendicular to its layers. In our tests on four layered semiconductors, that index less the one within the layers was 0.2 to 0.6 too high, so a large birefringence may be half the real one, and a small one many times too small or of the wrong sign.", "The onsets share the error of HSE06's gap. In our tests on 31 oxides and halides of Zn, Cd, Ga, In, Ge, Sn or Sb, HSE06's gap was nearly always narrower than the measured one, by 0.55 eV on average.", "Coordinates of k are in the reciprocal axes of the conventional cell.", "The remaining notes are on the crystal's structure and ground state.", "The gap of a halide in r²SCAN+rVV10 is typically 25 to 35% too narrow, by our tests."], "caution": "The crystal's structure or ground state is in some doubt; see the notes after the results.", "structure": {"cell": {"a": 6.083, "c": 4.861}, "sites": [["In", "2d", "1/3", "2/3", 0.5746], ["Hf", "1a", 0, 0, 0], ["F", "6i", 0.1567, 0.8433, 0.234]], "relaxed_in": "r²SCAN+rVV10", "starting_structure": "a calculated one from the Alexandria database"}, "values": {"refractive_index_at_long_wavelengths": 1.84, "electronic_permittivity": 3.4, "refractive_index_at_589_nm": 1.91, "refractive_index_at_589_nm_by_polarisation": {"across c": 1.95, "along c": 1.82}, "birefringence_at_long_wavelengths": 0.104, "birefringence_at_589_nm": 0.135, "abbe_number": 17, "onset_of_direct_absorption_at_1_per_μm_eV": 4.5, "onset_above_band_gap_eV": 0.61, "onset_of_direct_absorption_at_10_per_μm_eV": 4.6, "direct_absorption_at_589_nm_per_μm": 0, "efficiency_of_an_ideal_solar_cell_0.5_μm_thick_by_direct_absorption_percent": 0.0}, "ground_state": {"method": "r²SCAN+rVV10", "program": "dft", "energy_above_hull_meV_per_atom": 69, "magnetic_order": "none"}, "notes_on_the_results": {"notes": ["Every transition is moved up by 0.63 eV, which makes the least direct gap 4.50 eV, as in HSE06. The band gap in HSE06 is 3.90 eV, and without phonons nothing is absorbed between the two.", "The transition across r²SCAN+rVV10's least direct gap, at a point near k = (0.31, 0.31, 0), is allowed: its Kane energy 2|p|²/m is 2.19 eV, as a mean over polarisations (3.3 across c and 0.00 along c). Another strong transition lies only 0.10 eV higher, and isn't counted.", "Some polarisation reaches 1 per μm at 4.50 eV, and at 4.67 eV all of them do, a spread of 0.17 eV. By axis, it is first reached at 4.50 eV across c and 4.67 eV along c.", "Up to 12 eV, the mean ε₂, smoothed by 0.1 eV, has peaks of 10 at 5.1 eV, 1.9 at 7.1 eV, 2.7 at 8.9 eV and 4.0 at 9.8 eV.", "The remaining notes are on the crystal's structure and ground state.", "Started from a learned potential's guess instead, DFT relaxes the crystal into another form, with space group P-3m1 and 20.07 Å³ per atom, which is 3 meV per atom lower.", "Another structure of this formula, one from Alexandria in space group C2/m, lies 6 meV per atom below the crystal."]}, "run_times": {"this_property": ["HSE06 single point with band energies (9 atoms, 36 k-points, bands at 4 k-points): 16 s on 16 vCPUs (AMD EPYC).", "r²SCAN+rVV10 single point with independent-particle optics (9 atoms, 150 k-points, 84 bands, k·p interpolation between the k-points): 36 s on 4 vCPUs (AMD EPYC).", "r²SCAN+rVV10 single point with independent-particle optics (9 atoms, 150 k-points, 1 k-point for the optics, 23 empty bands): 15 s on 4 vCPUs (AMD EPYC).", "Together these used 7.7 vCPU-minutes."]}}